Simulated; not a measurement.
{"formula": "YNi6As4", "space_group": "P-6m2", "property": "orbital make-up of the electronic states", "method": {"name": "r²SCAN, with Löwdin's projections of the states", "program": "our DFT code", "known_error": "In our tests on 61 crystals, our DFT code and VASP agreed within 0.05 eV on a centre and 1 point on a share nine times in ten, but another choice of orbitals often changes a share by 10 to 60% of itself, and typically moves a centre by 0.1 eV, or by 0.3 for an early metal's d and 0.7 for a metal's p."}, "notes": ["Our DFT code projects the states on free atoms' orbitals, made orthogonal by Löwdin's method, and our own script averages over energy, so counts and shares are approximate.", "A shell's centre is the mean energy of the middle 80% of its filled states, over all its element's atoms, and its marks are the means around their 10% and 90% points. Its count includes its share of the bonds, so a formally empty shell has one too.", "Energies are from the Fermi level, and states are counted down to −12 eV, or −17 for Y 4d, As 4s and As 4p. A shell may have gaps between its marks, so its centre is a mean and needn't be a level. Weight in a distant band can pull a mark far out, and the centre too.", "Densities of states are of both spins, and are converged to about 5%, except beside narrow peaks and in dips. Those at the Fermi level are averaged over about 0.1 eV, so beside a steep edge they take in its tail.", "The rest of the states lies in shells that aren't named, such as most elements' outer s, or in no orbital, as between the atoms. Most metals' empty p shells aren't projected on, so their neighbours' counts and shares take in part of that weight.", "The d shell of Y is wide enough to take in part of the neighbours' states, so its weight in the filled states and at the Fermi level can be too high."], "structure": {"cell": {"a": 6.824, "c": 3.736}, "sites": [["Y", "1a", 0, 0, 0], ["Ni", "3j", 0.5388, 0.4612, 0], ["Ni", "3k", 0.204, 0.796, 0.5], ["As", "1c", "1/3", "2/3", 0], ["As", "3k", 0.8125, 0.1875, 0.5]], "relaxed_in": "r²SCAN", "starting_structure": "a calculated one from the Alexandria database"}, "values": {"filled_shells": {"Y 4d": {"electrons_per_atom": 2.4, "centre_eV": null, "lower_mark_eV": null, "upper_mark_eV": -0.6}, "Ni 3d": {"electrons_per_atom": 8.9, "centre_eV": -2.27, "lower_mark_eV": -4.1, "upper_mark_eV": -0.9}, "As 4s": {"electrons_per_atom": 1.6, "centre_eV": -12.53, "lower_mark_eV": -13.9, "upper_mark_eV": -7.8}, "As 4p": {"electrons_per_atom": 3.8, "centre_eV": -5.03, "lower_mark_eV": -7.2, "upper_mark_eV": -1.8}}, "states_at_the_fermi_level_per_eV_per_atom": 0.45, "mean_states_per_eV_per_atom_in_ranges_from_the_fermi_level": {"−1.5 to 0 eV": 0.77, "−0.3 to 0 eV": 0.5, "0 to 0.3 eV": 0.52, "0 to 1.5 eV": 0.46}, "shares_at_the_fermi_level_percent": {"Ni 3d": 60, "As 4p": 24, "Y 4d": 6, "As 4s": 5, "the rest": 5}, "states_at_the_fermi_level_per_eV_per_atom_of_its_element": {"Y 4d": 0.31, "Ni 3d": 0.5, "As 4s": 0.061, "As 4p": 0.29}}, "ground_state": {"method": "r²SCAN", "program": "our DFT code", "energy_above_hull_meV_per_atom": 69, "magnetic_order": "none"}, "notes_on_the_results": {"notes": ["Part of Y 4d lies far down, among the s bands, which pull its lower mark down to −10.3 eV, and can pull its centre too, which comes out at −3.72 eV, so neither is given as a value.", "Within 1.5 eV of the Fermi level the density of states, per eV and atom and averaged over about 0.1 eV, is highest (1.32) at the lower end of that range. Within 1.5 eV of the Fermi level it is lowest (0.28) at +1.05 eV."]}, "run_times": {"this_property": ["Our DFT code, r²SCAN single point with density of states (11 atoms, 360 k-points, 2,178-point k-mesh for the density of states): 31 s on 16 vCPUs (AMD EPYC)."]}}